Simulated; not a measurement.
{"formula": "C12H9BrN2", "space_group": "P-1", "property": "electric field gradients and quadrupole couplings", "method": {"name": "r²SCAN+rVV10", "program": "dft", "known_error": "In our tests on 74 crystals, 83 quadrupole couplings of various elements lay typically 10% from the measured ones, and within 25% four times in five, though small ones can be far off."}, "notes": ["The gradients are for atoms at rest. Vzz is the tensor's principal value of largest size. A coupling is the size of eQVzz/h, for the isotope's tabulated quadrupole moment Q (Stone, IAEA, INDC(NDS)-0833, 2021). A site's number counts its element's sites in the structure's order.", "Our tests had no ²H, and no ¹⁴N in a molecule. Where water or a CH₃, NH₃ or NH₄ group turns, a measured coupling is an average, and can be far smaller.", "The remaining notes are on the crystal's structure and ground state.", "In a crystal of molecules, the gap in r²SCAN+rVV10 was typically 35 to 45% narrower than by G₀W₀ in our tests."], "values": {"sites": {"C1": {"Vzz_1e21_V_per_m2": 2.42, "asymmetry": 0.37}, "C2": {"Vzz_1e21_V_per_m2": 3.38, "asymmetry": 0.1}, "C3": {"Vzz_1e21_V_per_m2": 2.28, "asymmetry": 0.49}, "C4": {"Vzz_1e21_V_per_m2": -2.83, "asymmetry": 0.11}, "C5": {"Vzz_1e21_V_per_m2": 3.44, "asymmetry": 0.48}, "C6": {"Vzz_1e21_V_per_m2": 3.54, "asymmetry": 0.26}, "C7": {"Vzz_1e21_V_per_m2": 3.99, "asymmetry": 0.71}, "C8": {"Vzz_1e21_V_per_m2": 3.06, "asymmetry": 0.18}, "C9": {"Vzz_1e21_V_per_m2": 3.36, "asymmetry": 0.31}, "C10": {"Vzz_1e21_V_per_m2": 3.28, "asymmetry": 0.1}, "C11": {"Vzz_1e21_V_per_m2": 3.16, "asymmetry": 0.25}, "C12": {"Vzz_1e21_V_per_m2": 3.67, "asymmetry": 0.05}, "H1": {"Vzz_1e21_V_per_m2": 2.73, "asymmetry": 0.06, "isotope": "2H", "quadrupole_coupling_size_MHz": 0.189, "highest_NQR_line_MHz": 0.144}, "H2": {"Vzz_1e21_V_per_m2": 2.72, "asymmetry": 0.05, "isotope": "2H", "quadrupole_coupling_size_MHz": 0.188, "highest_NQR_line_MHz": 0.144}, "H3": {"Vzz_1e21_V_per_m2": 2.87, "asymmetry": 0.07, "isotope": "2H", "quadrupole_coupling_size_MHz": 0.198, "highest_NQR_line_MHz": 0.152}, "H4": {"Vzz_1e21_V_per_m2": 2.61, "asymmetry": 0.07, "isotope": "2H", "quadrupole_coupling_size_MHz": 0.18, "highest_NQR_line_MHz": 0.138}, "H5": {"Vzz_1e21_V_per_m2": 2.78, "asymmetry": 0.05, "isotope": "2H", "quadrupole_coupling_size_MHz": 0.192, "highest_NQR_line_MHz": 0.147}, "H6": {"Vzz_1e21_V_per_m2": 2.18, "asymmetry": 0.2, "isotope": "2H", "quadrupole_coupling_size_MHz": 0.15, "highest_NQR_line_MHz": 0.12}, "H7": {"Vzz_1e21_V_per_m2": 2.92, "asymmetry": 0.06, "isotope": "2H", "quadrupole_coupling_size_MHz": 0.202, "highest_NQR_line_MHz": 0.154}, "H8": {"Vzz_1e21_V_per_m2": 2.76, "asymmetry": 0.04, "isotope": "2H", "quadrupole_coupling_size_MHz": 0.19, "highest_NQR_line_MHz": 0.145}, "H9": {"Vzz_1e21_V_per_m2": 2.82, "asymmetry": 0.07, "isotope": "2H", "quadrupole_coupling_size_MHz": 0.195, "highest_NQR_line_MHz": 0.149}, "N1": {"Vzz_1e21_V_per_m2": -9.75, "asymmetry": 0.24, "isotope": "14N", "quadrupole_coupling_size_MHz": 4.82, "highest_NQR_line_MHz": 3.9}, "N2": {"Vzz_1e21_V_per_m2": 2.54, "asymmetry": 0.2, "isotope": "14N", "quadrupole_coupling_size_MHz": 1.25, "highest_NQR_line_MHz": 1.0}, "Br": {"Vzz_1e21_V_per_m2": 6.37, "asymmetry": 0.3, "Vzz_axis": "towards a neighbouring H", "isotope": "79Br", "quadrupole_coupling_size_MHz": 47.6, "highest_NQR_line_MHz": 24.1}}}, "structure": {"cell": {"a": 4.953, "b": 9.426, "c": 11.452, "alpha": 76.83, "beta": 78.45, "gamma": 78.11}, "sites": [["C", "2i", 0.0491, 0.2579, 0.3491], ["C", "2i", 0.0665, 0.7861, 0.064], ["C", "2i", 0.0886, 0.2885, 0.128], ["C", "2i", 0.1002, 0.8114, 0.851], ["C", "2i", 0.1253, 0.3093, 0.9232], ["C", "2i", 0.1174, 0.2899, 0.4527], ["C", "2i", 0.1318, 0.8444, 0.6383], ["C", "2i", 0.1599, 0.3283, 0.2308], ["C", "2i", 0.1822, 0.8477, 0.949], ["C", "2i", 0.2849, 0.3943, 0.4384], ["C", "2i", 0.3304, 0.4343, 0.2188], ["C", "2i", 0.3865, 0.468, 0.3218], ["H", "2i", 0.0336, 0.2337, 0.5423], ["H", "2i", 0.121, 0.8102, 0.1438], ["H", "2i", 0.2212, 0.3559, 0.8327], ["H", "2i", 0.2232, 0.8991, 0.5493], ["H", "2i", 0.3302, 0.9232, 0.9321], ["H", "2i", 0.3337, 0.9521, 0.7207], ["H", "2i", 0.3374, 0.4191, 0.518], ["H", "2i", 0.4143, 0.4889, 0.1287], ["H", "2i", 0.508, 0.5544, 0.3131], ["N", "2i", 0.2006, 0.3473, 0.0146], ["N", "2i", 0.2035, 0.8725, 0.7336], ["Br", "2i", 0.4264, 0.8787, 0.3049]], "relaxed_in": "r²SCAN+rVV10", "starting_structure": "a measured one from the Crystallography Open Database"}, "ground_state": {"method": "r²SCAN+rVV10", "program": "dft", "energy_above_hull_meV_per_atom": 202, "magnetic_order": "none"}, "notes_on_the_results": {"notes": ["By Löwdin's projections, Br's p orbital along the axis of Vzz holds 1.84 electrons, and the two across it 1.94 each on average. These counts move charge from anions to cations, so they compare only between sites with like neighbours, and to about 0.03 electron. In our tests an imbalance of under 0.2 electron followed the gradient poorly.", "The remaining notes are on the crystal's structure and ground state.", "Its volume ends 6% smaller than in the measured structure from which it began. The calculation leaves out thermal and zero-point expansion."]}, "run_times": {"this_property": ["r²SCAN+rVV10 single point with electric field gradients (48 atoms, 96 k-points): 23 s on 16 vCPUs (Intel Xeon).", "r²SCAN+rVV10 single point (48 atoms, 96 k-points): 31 s on 16 vCPUs (Intel Xeon).", "Together these used 14 vCPU-minutes."]}}